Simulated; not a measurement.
{"formula": "CsAcMo2O8", "space_group": "P-3m1", "property": "effective masses", "method": {"name": "r²SCAN without spin–orbit coupling or phonons, as the bare bands' conductivity masses, averaged over each edge's carriers at 300 K", "program": "The DFT code and BoltzTraP2 26.3.1"}, "notes": ["A carrier's mass is the harmonic mean over directions.", "The distance to the next band is the least at one k-point, among the states within 0.1 eV of the edge.", "Spin–orbit coupling on its heavy atoms can change the masses markedly.", "The remaining notes are on the crystal's structure and ground state.", "In a wide-gap oxide of Ti, V, Nb, Ta, Mo or W, the gap in r²SCAN is typically 0 to 15% below the measured edge of absorption, by our tests."], "caution": "Some of these results are doubtful; see the notes after them.", "structure": {"cell": {"a": 6.225, "c": 8.456}, "sites": [["Cs", "1a", 0, 0, 0], ["Ac", "1b", 0, 0, 0.5], ["Mo", "2d", "1/3", "2/3", 0.2424], ["O", "2d", "1/3", "2/3", 0.0388], ["O", "6i", 0.1772, 0.8228, 0.3121]], "relaxed_in": "r²SCAN", "starting_structure": "a calculated one from the Alexandria database"}, "values": {"electron_mass_mₑ": 2.1, "electron_masses_by_direction_mₑ": {"in the ab plane": 1.5, "along c": 6.8}, "electron_density_of_states_mass_mₑ": 3.3, "effective_density_of_conduction_states_at_300_K_per_cm3": 1.5e+20, "conduction_bottom_at": "Γ", "distance_to_the_next_conduction_band_eV": 0.0, "hole_mass_mₑ": 8.0, "hole_masses_by_direction_mₑ": {"in the ab plane": 6.3, "along c": 17}, "hole_density_of_states_mass_mₑ": 16, "effective_density_of_valence_states_at_300_K_per_cm3": 1.6e+21, "valence_top_at": "M", "distance_to_the_next_valence_band_eV": 0.0}, "ground_state": {"method": "r²SCAN", "program": "dft", "energy_above_hull_meV_per_atom": 44, "magnetic_order": "none"}, "notes_on_the_results": {"notes": ["Two bands meet at the conduction bottom, to within 5 meV.", "With spin–orbit coupling the valence top is at Γ, so the holes' masses may differ from these.", "The remaining notes are on the crystal's structure and ground state.", "The crystal lies 44 meV per atom above another structure of this formula, one built by analogy with a form of CsPrMo₂O₈, in space group Pccm."], "on_the_method": {"known_error": "We have no test on bands as narrow as its holes', whose masses depend strongly on the functional, and whose real carriers often hop as small polarons, while in our tests the electrons' masses of 12 semiconductors were 8% off HSE06's."}}, "run_times": {"this_property": ["r²SCAN single point with band energies, 2 runs (12 atoms, 36 k-points): 11 s (bands at 31 k-points) and 16 s (bands at 43 k-points) on 4 vCPUs.", "r²SCAN single point with band energies, 3 runs (12 atoms, 36 k-points): from 9 s (bands at 203 k-points) to 30 s (bands at 320 k-points) on 16 vCPUs, summing to 53 s.", "BoltzTraP2, band interpolation and Boltzmann transport (12 atoms, 12 bands, 237 irreducible k-points): 6 s on 4 vCPUs (Intel Xeon).", "Together these used 16 vCPU-minutes."]}}